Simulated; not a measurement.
{"formula": "Ba2Ir3PtSb4", "space_group": "P-4m2", "property": "Mössbauer parameters", "of": {"nucleus": "193Ir"}, "method": {"name": "r²SCAN", "program": "dft", "known_error": "These runs use's own PAW data, which differ from the ground state's."}, "notes": ["Spin–orbit coupling is left out, which can move the gradients at and beside Ir, Pt and Sb. In our tests it moved some heavy elements' by next to nothing, and Bi's in Bi₂Se₃ by over half."], "caution": "Some of these results are doubtful; see the notes after them.", "structure": {"cell": {"a": 4.746, "c": 10.415}, "sites": [["Ba", "2g", 0, 0.5, 0.2502], ["Ir", "1a", 0, 0, 0], ["Ir", "2g", 0, 0.5, 0.6168], ["Pt", "1b", 0.5, 0.5, 0], ["Sb", "1c", 0.5, 0.5, 0.5], ["Sb", "1d", 0, 0, 0.5], ["Sb", "2g", 0, 0.5, 0.8741]], "relaxed_in": "r²SCAN", "starting_structure": "a calculated one from the Alexandria database"}, "values": {"sites": {"Ir1": {"isomer_shift_mm_per_s": -0.85, "quadrupole_splitting_mm_per_s": 0.62, "Vzz_1e21_V_per_m2": 4.0, "asymmetry": 0, "Vzz_axis": "along c"}, "Ir2": {"isomer_shift_mm_per_s": -0.14, "quadrupole_splitting_mm_per_s": -0.65, "Vzz_1e21_V_per_m2": -4.14, "asymmetry": 0.3, "Vzz_axis": "along c (towards a neighbouring Sb)"}}, "mean_isomer_shift_mm_per_s": -0.37}, "ground_state": {"method": "r²SCAN", "program": "dft", "energy_above_hull_meV_per_atom": 58, "magnetic_order": "none"}, "notes_on_the_results": {"notes": ["The parameters are for atoms at rest. Velocities are for the γ ray of 73 keV. The splitting has the sign of eQVzz, for the ground level's tabulated quadrupole moment Q of +751 mb (Stone, IAEA, INDC(NDS)-0833, 2021). A site's number counts its element's sites in the structure's order.", "At Ir1, a coarser mesh of k-points changes the quadrupole splitting by 0.04 mm/s.", "By Löwdin's projections in the DFT code, Ir1's d orbitals hold 8.27 electrons, and dxy + dx²−y² − (dxz + dyz)/2 − dz² is −0.11, with z along the axis of Vzz; Ir2's d orbitals hold 8.23 electrons, and dxy + dx²−y² − (dxz + dyz)/2 − dz² is −0.16, with z along the axis of Vzz. These counts move charge from anions to cations, so they compare only between sites with like neighbours, and to about 0.03 electron. A positive imbalance makes Vzz more positive, but uneven p orbitals, which aren't counted, often outweigh it.", "The isomer shift is against Ir metal, from the density at the nucleus by a straight line that is fitted to the measured shifts of 7 sites. So few sites make the known error itself unsure, and five of them are complex ions, which we calculated in salts of our own choice."]}, "run_times": {"this_property": ["r²SCAN single point with electric field gradients (10 atoms, 1,690 k-points): 3.9 min on 4 vCPUs (Intel Xeon).", "r²SCAN single point with electric field gradients on a coarser k-mesh as a check (10 atoms, 768 k-points): 2.4 min on 4 vCPUs (Intel Xeon).", "r²SCAN single point (10 atoms, 384 k-points): 85 s on 4 vCPUs (Intel Xeon).", "Together these used 30 vCPU-minutes."]}}